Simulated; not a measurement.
{"formula": "K2La6OsI12", "space_group": "P2_1/c", "property": "orbital make-up of the electronic states", "method": {"name": "r²SCAN+rVV10, with Löwdin's projections of the states", "program": "our DFT code", "known_error": "In our tests on 61 crystals, our DFT code and VASP agreed within 0.05 eV on a centre and 1 point on a share nine times in ten, but another choice of orbitals often changes a share by 10 to 60% of itself, and typically moves a centre by 0.1 eV, or by 0.3 for an early metal's d and 0.7 for a metal's p."}, "notes": ["Our DFT code projects the states on free atoms' orbitals, made orthogonal by Löwdin's method, and our own script averages over energy, so counts and shares are approximate.", "A shell's centre is the mean energy of the middle 80% of its filled states, over all its element's atoms, and its marks are the means around their 10% and 90% points. Its count includes its share of the bonds, so a formally empty shell has one too.", "Energies are from the valence-band top, and states are counted down to −12 eV, or −17 for K 3p, La 5d and I 5p. A shell may have gaps between its marks, so its centre is a mean and needn't be a level. Weight in a distant band can pull a mark far out, and the centre too.", "The shares of the highest filled and the lowest empty state are means over any states that are degenerate with them. Those within 0.3 eV can differ, since a flatter band nearby can outweigh that state.", "The rest of the states lies in shells that aren't named, such as most elements' outer s, or in no orbital, as between the atoms. Most metals' empty p shells aren't projected on, so their neighbours' counts and shares take in part of that weight.", "The d shell of La is wide enough to take in part of the neighbours' states, so its weight in the filled states can be too high.", "The f shell of La is empty in the free atom, so its count is mixed in from other states, and its weight in the filled states depends much on the projection.", "r²SCAN puts the empty f levels of La too low, so their share of the lowest empty states can be too high.", "These states are calculated without spin–orbit coupling, which would split I 5p and Os 5d.", "The remaining notes are on the crystal's structure and ground state.", "r²SCAN+rVV10 can choose the wrong magnetic order, or give one to a crystal that really has none."], "caution": "The crystal's structure or ground state is in some doubt; see the notes after the results.", "structure": {"cell": {"a": 9.917, "b": 19.257, "c": 9.916, "beta": 108.35}, "sites": [["K", "4e", 0.4075, 0.1882, 0.5929], ["La", "4e", 0.0057, 0.0442, 0.735], ["La", "4e", 0.0222, 0.1476, 0.0988], ["La", "4e", 0.2949, 0.5137, 0.594], ["Os", "2a", 0, 0, 0], ["I", "4e", 0.0241, 0.106, 0.4196], ["I", "4e", 0.0953, 0.2059, 0.8167], ["I", "4e", 0.314, 0.6811, 0.5168], ["I", "4e", 0.327, 0.5698, 0.9096], ["I", "4e", 0.3476, 0.0295, 0.7934], ["I", "4e", 0.3683, 0.1448, 0.2253]], "relaxed_in": "r²SCAN+rVV10", "starting_structure": "a calculated one from the Materials Project"}, "values": {"filled_shells": {"K 3p": {"electrons_per_atom": 6.0, "centre_eV": -15.84, "lower_mark_eV": -15.9, "upper_mark_eV": -15.8}, "La 5d": {"electrons_per_atom": 2.0, "centre_eV": null, "lower_mark_eV": null, "upper_mark_eV": -0.2}, "La 4f": {"electrons_per_atom": 0.2, "centre_eV": -2.6, "lower_mark_eV": -4.2, "upper_mark_eV": -0.4}, "Os 5d": {"electrons_per_atom": 6.8, "centre_eV": -2.26, "lower_mark_eV": -2.8, "upper_mark_eV": -1.9}, "I 5p": {"electrons_per_atom": 5.4, "centre_eV": -4.04, "lower_mark_eV": -5.0, "upper_mark_eV": -3.2}}, "shares_within_0.3_eV_of_the_valence_band_top_percent": {"La 5d": 72, "I 5p": 6, "La 4f": 5, "the rest": 16}, "shares_within_0.3_eV_of_the_conduction_band_bottom_percent": {"La 5d": 74, "I 5p": 5, "La 4f": 5, "the rest": 15}, "shares_of_the_highest_filled_state_percent": {"La 5d": 74, "I 5p": 5, "La 4f": 5, "the rest": 16}, "shares_of_the_lowest_empty_state_percent": {"La 5d": 77, "I 5p": 5, "La 4f": 3, "the rest": 15}, "other_spins_edge_below_the_valence_band_top_eV": 0.12, "other_spins_edge_above_the_conduction_band_bottom_eV": 0.46, "top_and_bottom_have_opposite_spins": false}, "ground_state": {"method": "r²SCAN+rVV10", "program": "our DFT code", "energy_above_hull_meV_per_atom": 7, "magnetic_order": "ferromagnetic", "kind_of_order_is_decided_in_this_method": false}, "notes_on_the_results": {"notes": ["Part of La 5d lies far down, among the s bands, which pull its lower mark down to −8.1 eV, and can pull its centre too, which comes out at −3.05 eV, so neither is given as a value.", "The highest energy at which K 3p holds most of the states is −15.78 eV, and the next band begins 1.20 eV above that.", "The remaining notes are on the crystal's structure and ground state.", "The magnetic order is undecided, since a rougher run with opposed spins, which are slight within the atomic spheres, ended near or below parallel spins and wasn't followed up.", "The ground state's band edges weren't searched for again with spin–orbit coupling, so its gap with that may be too wide.", "In r²SCAN+rVV10, a gap as narrow as this crystal's is often half the real one, or less."]}, "run_times": {"this_property": ["Our DFT code, r²SCAN+rVV10 single point with density of states (42 atoms, 3×3×3 k-mesh, 108-point k-mesh for the density of states, spin-polarised): 27 min on 16 vCPUs (Intel Xeon)."]}}